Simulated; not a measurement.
{"formula": "TlAgFeBr4", "space_group": "I-4", "property": "refractive index and optical absorption", "method": {"name": "r²SCAN+U+rVV10 by independent particles, moved to HSE06's gap, without excitons, local fields, phonons or spin–orbit coupling", "program": "dft", "known_error": "We have no test on magnets, and in our tests on 54 other crystals with direct gaps over 1.2 eV, it missed the refractive index measured below the gap by 3% on average."}, "notes": ["In a magnet one shift for all transitions is crude, and those within an ion's own shell, which colour many such crystals, are missing. If p, d or f levels of Tl form a band edge, spin–orbit coupling mixes them, which can brighten a weak or forbidden transition, though not one that parity forbids, and can shrink the spread between polarisations.", "The onsets share the error of HSE06's gap. In our tests on 44 magnetic insulators of 3d metals, HSE06 missed the measured gap, mostly an edge of absorption, by 0.7 eV on average, and was usually too wide.", "Coordinates of k are in the reciprocal axes of the conventional cell.", "The remaining notes are on the crystal's structure and ground state.", "In our tests on five chlorides and bromides, the gap in r²SCAN with a U was up to 1.5 eV too narrow.", "r²SCAN+U+rVV10 can choose the wrong magnetic order, or give one to a crystal that really has none."], "caution": "The crystal's structure or ground state is in some doubt; see the notes after the results.", "values": {"refractive_index_at_long_wavelengths": 1.92, "electronic_permittivity": 3.7, "refractive_index_at_589_nm": 1.98, "refractive_index_at_589_nm_by_polarisation": {"across c": 2.03, "along c": 1.88}, "birefringence_at_long_wavelengths": 0.137, "birefringence_at_589_nm": 0.155, "abbe_number": 22, "onset_of_direct_absorption_at_1_per_μm_eV": 3.58, "onset_above_band_gap_eV": 0.15, "onset_of_direct_absorption_at_10_per_μm_eV": 4.91, "direct_absorption_at_589_nm_per_μm": 0, "efficiency_of_an_ideal_solar_cell_0.5_μm_thick_by_direct_absorption_percent": 0.8}, "structure": {"cell": {"a": 7.531, "c": 8.103}, "sites": [["Tl", "2a", 0, 0, 0], ["Ag", "2b", 0, 0, 0.5], ["Fe", "2c", 0, 0.5, 0.25], ["Br", "8g", 0.1903, 0.2514, 0.3483]], "relaxed_in": "r²SCAN+U+rVV10 (U = 2.5 eV on Fe)", "starting_structure": "a calculated one from the Alexandria database"}, "ground_state": {"method": "r²SCAN+U+rVV10", "program": "dft", "energy_above_hull_meV_per_atom": 122, "magnetic_order": "ferromagnetic", "kind_of_order_is_decided_in_this_method": false}, "notes_on_the_results": {"notes": ["Every transition is moved up by 1.11 eV, which makes the least direct gap 3.49 eV, as in HSE06. The band gap in HSE06 is 3.43 eV, and without a phonon or the flip of a spin nothing is absorbed between the two.", "The transition across r²SCAN+U+rVV10's least direct gap, at the zone-boundary point k = (0.5, 0, 0.5), is forbidden or nearly so: its Kane energy 2|p|²/m is under 0.01 eV. The first transition at that point whose mean Kane energy is 1 eV or more lies 1.48 eV higher.", "Some polarisation reaches 1 per μm at 3.56 eV, and at 3.85 eV all of them do, a spread of 0.29 eV. By axis, it is first reached at 3.56 eV across c and 3.85 eV along c. In between, the strongest absorption falls back to 0.95 per μm, at 3.70 eV.", "Up to 10 eV, the mean ε₂, smoothed by 0.1 eV, has peaks of 0.41 at 4.0 eV, 4.0 at 5.7 eV, 4.4 at 7.4 eV and 4.5 at 9.5 eV.", "The remaining notes are on the crystal's structure and ground state.", "The crystal's relaxation moved far from the starting structure.", "The magnetic order is undecided, since the lowest states are too close to rank with confidence.", "The gap depends on the order: in r²SCAN+U+rVV10 and on the same k-points, another state, with opposed spins and no net moment, has a gap that is 0.10 eV wider."]}, "run_times": {"this_property": ["HSE06 single point with band energies (7 atoms, 3×3×3 k-mesh, bands at 7 k-points, spin-polarised): 35 s on 16 vCPUs (Intel Xeon).", "r²SCAN+U+rVV10 single point with independent-particle optics (7 atoms, 192 k-points, 48-point k-mesh for the optics, 86 bands, k·p interpolation between the k-points, spin-polarised): 2.0 min on 4 vCPUs (Intel Xeon).", "r²SCAN+U+rVV10 single point with independent-particle optics (7 atoms, 192 k-points, 1 k-point for the optics, 20 empty bands, spin-polarised): 2.4 min on 4 vCPUs (Intel Xeon).", "Together these used 27 vCPU-minutes."]}}